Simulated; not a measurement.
{"property": "core-level binding energies and their shifts (XPS)", "surface": "bare Co(0001)", "species": "EtOH (ethanol), adsorbed whole. Its O is bonded to 1 Co of the surface.", "structure_from": "r²SCAN+rVV10 in our DFT code relaxed it, after a search with a learned potential. It's the lowest structure found in which the adsorbate stays whole, and its reactions, which may lead lower, weren't searched for. In that functional it lies at -0.78 eV from the clean slab and the free adsorbate.", "series": ["Core levels after adsorption of water and the alcohols, ROH, on bare Co(0001), changing the group R", "Core levels after adsorption of ethyl compounds, EtX, on bare Co(0001), changing the head group X", "Core levels after adsorption of EtOH on the close-packed faces of bare metals, changing the metal", "Core levels after adsorption of EtOH on the metals, nitrides and oxides that meet in selective deposition, changing the surface"], "slab": "The slab was cut from the bulk crystal, with 4 atomic layers. The lowest 2 are held at the bulk's places. Here its cell has 64 Co, 2 C, O and 6 H in all, on 0.84 nm², which makes 1.19 of the added species per nm².", "definition": "A binding energy is the energy that takes one electron out of that atom's core shell, with the other electrons relaxed and the nuclei held, as in the main line of an X-ray photoelectron spectrum (XPS). It counts from the Fermi level. For a shift from a gas, the clean face's work function is added. A shift is this line less the other, so that a positive one is a higher binding energy. Its initial-state part is the change in the depth of the shell's Kohn–Sham level without a hole, and its final-state part is the rest, which is negative where the hole is better screened. Satellites, multiplets and vibrations are left out.", "method": "Plane-wave PAW DFT in VASP 6.6.1, in r²SCAN, RPBE and PBEsol, all on that one structure, with a cutoff of 450 eV, real-space projectors, Gaussian smearing of 0.15 eV, a shifted 3×3 mesh, and the Coulomb kernel cut off across the vacuum. The PAW files are Co, C, O and H. Each energy is the difference of two self-consistent total energies, with and without the hole (ΔSCF). The hole is spherical and has no spin, and the rest of the core is frozen. The runs are spin-polarised, with a free moment. The electron goes to the Fermi level. Our own classical correction, for a charge and its mirror image with the calculated dipole, takes out the repulsion of the hole's periodic images. Charges are Bader's, from critic2, and count the hole's own. They're only a rough guide to a shift, since a hole makes its atom's basin swell, and the border between two atoms of one element moves easily. So a species' gain of Bader electrons overstates what the hole draws from the slab, most of all where its atom is bonded to the surface. A bond here is a distance within about 0.4 Å of the sum of two covalent radii.", "scale": "The calculation gives only differences, so each functional is made to match one measured line of each element, which no shift depends on: O 1s at 539.9 eV in H2O gas (as given by Ozaki et al., 2016); C 1s at 290.84 eV in CH4 gas (as given by Wang and Chong, 2025); Co 2p3/2 at 778.06 eV from the Fermi level in CoTe₂ (as given by Shelke et al., 2025).", "known_errors": "Our lab check was on faces of metals, clean and with atoms or small molecules. r²SCAN missed 19 measured shifts of the substrate's own top atoms by 0.07 eV on average, or 20% of their mean size (RPBE by 0.06 eV and PBEsol by 0.06 eV), and by 0.1 at most, and had the right sign in 15 of the 15 of 0.2 eV or more. It missed 34 binding energies by 0.20 eV on average, or 0.05% (RPBE by 0.26 eV and PBEsol by 0.27 eV), and by 0.7 at most. In a change of those from one species or surface to another it missed by 0.29 eV, or 23% of the changes' mean size. That met our own marks. The scale of Co is set in a metallic crystal, and carries over to other materials less well. On such scales r²SCAN's binding energies of gases were off from measurements by -0.1 to +0.1 eV for Sn, -1.2 to -0.3 eV for Ti, -1.1 to -0.3 eV for Cr, +0.3 to +0.4 eV for Fe and +0.2 to +0.9 eV for Co (at most 0.3%), and no other element was tested. A distance between such a line and another element's has that error too, and shifts between like compounds should be surer. On the molecules by which we chose the PAW files, r²SCAN's shifts differed on average from those of all-electron PySCF, whose whole core relaxes, by 0.03 eV for O (2%; 8 molecules; 0.05 eV in the final-state part alone), 0.05 eV for C (1%; 10 molecules; 0.03 eV in the final-state part alone) and 0.04 eV for Co (5%; 2 molecules; 0.17 eV in the final-state part alone). In tests on Al, Cu or Ru, a line moved by 0.02 eV on average and 0.07 at most with the holes twice as far apart, at the same coverage (6 holes, in PBEsol); by 0.01 eV on average and 0.02 at most with a finer k-mesh (6 holes, in PBEsol); by 0.04 eV on average and 0.14 at most with a cutoff of 600 eV and exact projectors (6 holes, in r²SCAN). At the top of a tall species the holes' distance moved one by 0.11 eV. No thicker slab of a metal was tested. No shift of a surface species from a free molecule was checked against measurements, and such a one also has the error of the face's vacuum level. The lines are for this coverage, and include the field of the species in the other cells. In three PBEsol tests outside metals, a quarter of the coverage moved a line by 0.14 to 0.37 eV, or 14 to 27% of the species' change to the vacuum level. A line also depends on its structure: bonds 0.02 Å shorter moved one molecule's Hf 4f by 0.22 eV.", "substrate": {"about": "Its own lines are of a hole in a supercell of 36 atoms of the bulk crystal, at the slab's calculated lattice. The scales' crystals have lattices of their own, so even a pure metal's line can differ a little from the one that sets its scale.", "binding_energy_eV": {"Co 2p3/2": {"r²SCAN": 778.42, "RPBE": 778.29, "PBEsol": 778.35}}, "clean_face's_work_function_eV": {"r²SCAN": 5.01, "RPBE": 4.78, "PBEsol": 5.1}, "work_function_with_the_species_in_r²SCAN_eV": 3.83}, "lines": [{"line": "O 1s", "atom": "O1", "which_is": "O in EtOH, bonded to H and C, and to Co of the surface", "atoms_like_it_with_itself": 1, "bond_lengths_ang": {"H": [0.97], "C": [1.45], "surface Co": [2.12]}, "height_over_the_clean_face's_outermost_heavy_atom_ang": 2.3, "binding_energy_eV": {"r²SCAN": 533.07, "RPBE": 533.08, "PBEsol": 533.08}, "shifts": [{"from": "free EtOH's O bonded to H and C", "eV": {"r²SCAN": -0.68, "RPBE": -0.87, "PBEsol": -0.65}, "initial-state_part_in_r²SCAN_eV": 2.38, "final-state_part_in_r²SCAN_eV": -3.06}], "in_r²SCAN": {"bader_charge_without_and_with_the_hole_e": [-1.19, -0.82], "species'_gain_of_bader_electrons_with_the_hole": 0.41, "correction_for_the_hole's_images_already_included_eV": -0.06}}, {"line": "C 1s", "atom": "C2", "which_is": "C in EtOH, bonded to 2 H, O and C", "atoms_like_it_with_itself": 1, "bond_lengths_ang": {"H": [1.09, 1.09], "O": [1.45], "C": [1.51]}, "height_over_the_clean_face's_outermost_heavy_atom_ang": 3.2, "binding_energy_eV": {"r²SCAN": 286.59, "RPBE": 286.5, "PBEsol": 286.42}, "shifts": [{"from": "free EtOH's C bonded to 2 H, O and C", "eV": {"r²SCAN": -0.74, "RPBE": -0.98, "PBEsol": -0.84}, "initial-state_part_in_r²SCAN_eV": 1.55, "final-state_part_in_r²SCAN_eV": -2.29}], "in_r²SCAN": {"bader_charge_without_and_with_the_hole_e": [0.48, -0.63], "species'_gain_of_bader_electrons_with_the_hole": 0.39, "correction_for_the_hole's_images_already_included_eV": -0.09}}, {"line": "C 1s", "atom": "C3", "which_is": "C in EtOH, bonded to 3 H and C", "atoms_like_it_with_itself": 1, "bond_lengths_ang": {"H": [1.09, 1.09, 1.1], "C": [1.51]}, "height_over_the_clean_face's_outermost_heavy_atom_ang": 3.5, "doubt": "With a hole in every cell the work function is under 2 eV, so the species probably draws too many electrons. In one such test, putting the holes twice as far apart cut those by 30%, and the line by 0.11 eV.", "binding_energy_eV": {"r²SCAN": 284.98, "RPBE": 285.1, "PBEsol": 284.95}, "shifts": [{"from": "free EtOH's C bonded to 3 H and C", "eV": {"r²SCAN": -0.74, "RPBE": -0.83, "PBEsol": -0.71}, "initial-state_part_in_r²SCAN_eV": 1.44, "final-state_part_in_r²SCAN_eV": -2.18}], "in_r²SCAN": {"bader_charge_without_and_with_the_hole_e": [-0.03, -1.12], "species'_gain_of_bader_electrons_with_the_hole": 0.33, "correction_for_the_hole's_images_already_included_eV": -0.23}}, {"line": "Co 2p3/2", "atom": "Co4", "which_is": "surface Co bonded to 9 Co, and to O of the species", "atoms_like_it_with_itself": 1, "bond_lengths_ang": {"Co": "2.48 to 2.50", "species O": [2.12]}, "height_over_the_clean_face's_outermost_heavy_atom_ang": 0.2, "doubt": "The atom has a moment, so its measured line is split by the hole's spin, and this is only about the mean of those parts.", "binding_energy_eV": {"r²SCAN": 778.32, "RPBE": 778.15, "PBEsol": 778.21}, "shifts": [{"from": "the substrate's own line", "eV": {"r²SCAN": -0.1, "RPBE": -0.15, "PBEsol": -0.14}, "initial-state_part_in_r²SCAN_eV": -0.16, "final-state_part_in_r²SCAN_eV": 0.06}], "in_r²SCAN": {"bader_charge_without_and_with_the_hole_e": [0.17, 0.05], "moment_without_and_with_the_hole_muB": [1.88, 0.58], "correction_for_the_hole's_images_already_included_eV": 0.0}}], "agreement_of_the_functionals": {"shifts_whose_sign_they_agree_on": 4, "shifts_whose_sign_they_disagree_on": 0, "their_mean_span": "0.15 eV, or 27% of the shifts' mean size"}, "clean_face's_top_atoms'_binding_energies_in_r²SCAN_eV": ["Co bonded to 9 Co, 0.0 Å deep: 778.28", "Co bonded to 12 Co, 1.9 Å deep: 778.47"], "structure": {"about": "In Å, with z along the outward normal. The atoms with lines are numbered, and the rest of the species and the slab's nearest atoms follow.", "cell_ang": [[9.853, 0.0, 0.0], [-4.927, 8.533, 0.0], [0.0, 0.0, 21.0]], "atoms": ["O1 0.00 0.00 0.00", "C2 0.30 1.08 0.92", "C3 -0.90 1.94 1.20", "Co4 -0.03 0.13 -2.12", "H -1.72 1.37 1.64", "H -1.27 2.42 0.28", "H -0.64 2.74 1.90", "H 1.10 1.64 0.44", "H 0.70 0.63 1.84", "H -0.79 -0.48 0.30", "Co -0.04 -1.27 -4.17", "Co -1.27 2.27 -2.29", "Co 1.20 -2.02 -2.28", "Co -2.51 0.13 -2.29", "Co -1.25 0.84 -4.17", "Co 1.18 0.84 -4.17", "Co 2.45 0.13 -2.29", "Co 1.21 2.28 -2.29", "Co -1.28 -2.02 -2.30", "Co 2.43 -4.14 -2.28", "Co -0.03 4.40 -2.27", "Co -0.04 2.98 -4.21", "Co 2.43 -1.29 -4.20", "Co -2.51 -1.29 -4.21", "Co -3.73 2.26 -2.27"]}, "run_times": ["the ground state of a slab in VASP, in PBEsol and then RPBE and then r²SCAN (73 atoms): 5,559 s on 16 vCPUs (Intel Xeon).", "a core hole of a slab in VASP, in PBEsol and then RPBE and then r²SCAN, 4 runs (73 atoms): 3,619 to 7,066 s each on 16 vCPUs (AMD EPYC)."]}